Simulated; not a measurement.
{"formula": "LaS", "space_group": "Fm-3m", "property": "the elastic constants, and the bulk, shear and Young's moduli", "method": {"name": "small strains, starting from the crystal as relaxed in revPBE", "program": "our DFT code", "run_in": "revPBE", "as_run": ["Our DFT code strained the relaxed crystal, in revPBE."], "in_general": "The cell is strained slightly along each independent direction, its atoms are relaxed, and the elastic constants are read from the stresses, in the ground state's own method and magnetic order. The moduli are Hill's means for a dense polycrystal at 0 K. They say how a perfect crystal gives at first, and nothing of when it yields or breaks. Our DFT code, VASP or ABINIT gives the forces and stresses, and our own scripts fit the constants to them. Outside our DFT code they also relax the atoms, and they correct VASP's stress for its cutoff."}, "notes": ["Our DFT code strained the relaxed crystal, in revPBE."], "caution": "Some of these results are doubtful; see the notes after them.", "structure": {"cell": {"a": 5.916}, "sites": [["La", "4a", 0, 0, 0], ["S", "4b", 0.5, 0.5, 0.5]], "relaxed_in": "revPBE", "starting_structure": "a measured one from the Crystallography Open Database"}, "values": {"bulk_modulus_in_GPa": 76, "shear_modulus_in_GPa": 38, "Young's_modulus_in_GPa": 98}, "notes_on_the_results": {"notes": ["Elastic constants in GPa (atoms relaxed under strains of about 2%): C₁₁ = 178, C₁₂ = 24.7, C₄₄ = 23.0.", "A polycrystal, by Hill's mean: bulk modulus 75.9 GPa, shear modulus 38.2 GPa, Young's modulus 98.2 GPa, Poisson's ratio 0.28. The crystal is so anisotropic that the mean is only a rough guide, since Reuss's and Voigt's bounds put the shear modulus between 32.0 and 44.5 GPa."]}, "run_times": {"this_calculation": ["Our DFT code, revPBE relaxation in a fixed cell for the elastic constants, 2 runs (2 atoms, 20×20×20 k-mesh, 1 step): 9 to 10 s each on 16 vCPUs (Intel Xeon)."]}}